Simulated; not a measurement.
{"formula": "BaAg2SiTe3S", "space_group": "Cm", "property": "Seebeck coefficient against doping and temperature", "of": {"carriers": "holes"}, "method": {"name": "Boltzmann equation at a constant relaxation time, on HSE06's bands with spin–orbit coupling, as our own script fitted them to its levels and r²SCAN's", "program": "The DFT code and BoltzTraP2 26.3.1", "known_error": "In our tests on 16 doped crystals with gaps under 1 eV in r²SCAN, it missed 66 measured coefficients by 20 μV/K in the median, and nine in ten by under 70."}, "notes": ["Each mass is that of one parabolic band with as many holes and the same conductivity or Seebeck coefficient.", "The values without an axis are for grains of all orientations side by side. In so low a symmetry the axes are the conductivity's principal ones, which are found anew at each doping and temperature.", "While one sign of carrier conducts, the coefficient depends on how the relaxation time changes with energy, and not on its length. The second set of values has scattering in proportion to the density of states, which in doped crystals missed measurements by more, nearly always falling short, and sometimes had the wrong sign.", "Doping only moves the Fermi level in the static crystal's bands, which is crude at 10²¹ per cm³. Phonon drag and polarons are left out, and whether the crystal can be so doped or so heated isn't calculated.", "The remaining notes are on the crystal's structure and ground state.", "r²SCAN+rVV10 puts Cu's and Ag's filled d levels too high, so such a compound's gap is typically 0.6 to 1.1 eV too narrow, and can close."], "caution": "Some of these results are doubtful; see the notes after them.", "structure": {"cell": {"a": 8.87, "b": 10.448, "c": 6.552, "beta": 129.08}, "sites": [["Ag", "4b", 0, 0.24, 0], ["Ba", "2a", 0.4491, 0, 0.4528], ["Si", "2a", -0.0065, 0, 0.5405], ["Te", "2a", 0.6488, 0, 0.1205], ["Te", "4b", 0.1441, 0.1975, 0.5181], ["S", "2a", 0.0182, 0, 0.8829]], "relaxed_in": "r²SCAN+rVV10", "starting_structure": "a calculated one from the Open Quantum Materials Database"}, "values": {"net_doping_per_cm3": [1e+18, 1e+19, 1e+20, 1e+21], "seebeck_coefficient_microvolt_per_K": {"300 K": [384, 194, 60, 37], "600 K": [476, 281, 117, 65], "900 K": [541, 346, 173, 86]}, "seebeck_coefficient_with_scattering_by_density_of_states_microvolt_per_K": {"300 K": [340, 152, 30, -1], "600 K": [421, 227, 62, -16], "900 K": [470, 274, 94, -15]}, "seebeck_coefficient_by_axis_microvolt_per_K": {"best conducting": {"300 K": [385, 195, 60, 47], "600 K": [476, 281, 115, 81], "900 K": [536, 340, 163, 102]}, "second": {"300 K": [384, 195, 62, 22], "600 K": [480, 286, 126, 41], "900 K": [554, 360, 191, 57]}, "third": {"300 K": [381, 191, 56, 33], "600 K": [470, 275, 108, 66], "900 K": [530, 335, 160, 90]}}, "conductivity_over_relaxation_time_1e18_per_ohm_m_s": {"300 K": [0.064, 0.64, 5.8, 35], "600 K": [0.061, 0.6, 5.4, 33], "900 K": [0.055, 0.54, 5.0, 31]}, "conductivity_over_relaxation_time_by_axis_1e18_per_ohm_m_s": {"best conducting": {"300 K": [0.078, 0.78, 7.1, 51], "600 K": [0.074, 0.73, 6.7, 50], "900 K": [0.066, 0.66, 5.9, 47]}, "second": {"300 K": [0.067, 0.67, 6.1, 35], "600 K": [0.064, 0.63, 5.9, 33], "900 K": [0.06, 0.6, 5.7, 30]}, "third": {"300 K": [0.048, 0.47, 4.0, 17], "600 K": [0.044, 0.43, 3.7, 18], "900 K": [0.038, 0.38, 3.3, 18]}}, "undoped_seebeck_coefficient_microvolt_per_K": {"600 K": -1, "900 K": -33}, "undoped_seebeck_coefficient_with_scattering_by_density_of_states_microvolt_per_K": {"600 K": 105, "900 K": 75}, "undoped_seebeck_coefficient_by_axis_microvolt_per_K": {"best conducting": {"600 K": 95, "900 K": 7}, "second": {"600 K": -56, "900 K": -46}, "third": {"600 K": -65, "900 K": -73}}, "undoped_conductivity_over_relaxation_time_1e18_per_ohm_m_s": {"600 K": 1.2e-05, "900 K": 0.0014}, "undoped_conductivity_over_relaxation_time_by_axis_1e18_per_ohm_m_s": {"best conducting": {"600 K": 1.3e-05, "900 K": 0.0016}, "second": {"600 K": 1.3e-05, "900 K": 0.0015}, "third": {"600 K": 9.5e-06, "900 K": 0.001}}, "undoped_carriers_of_each_sign_per_cm3": {"600 K": 99000000000000.0, "900 K": 1.2e+16}, "fermi_level_below_the_valence_band_top_eV": {"300 K": [-0.05, 0.02, 0.17, 0.49], "600 K": [-0.16, -0.03, 0.15, 0.48], "900 K": [-0.29, -0.11, 0.11, 0.45]}, "conductivity_mass_in_electron_masses": {"300 K": [0.44, 0.44, 0.49, 0.81], "600 K": [0.47, 0.47, 0.52, 0.84], "900 K": [0.51, 0.52, 0.57, 0.9]}, "seebeck_mass_in_electron_masses": {"300 K": [0.43, 0.42, 0.44, 1.2], "600 K": [0.44, 0.44, 0.47, 1.1], "900 K": [0.48, 0.49, 0.54, 1.0]}, "highest_power_factor_over_relaxation_time_1e10_W_per_m_K2_s": {"300 K": 4.6, "600 K": 14, "900 K": 23}, "doping_at_that_power_factor_per_cm3": {"300 K": 1e+21, "600 K": 1e+21, "900 K": 9e+20}, "seebeck_coefficient_at_that_power_factor_microvolt_per_K": {"300 K": 37, "600 K": 65, "900 K": 91}, "with_a_coefficient_of_at_least_100_microvolt_per_K": {"highest_power_factor_over_relaxation_time_1e10_W_per_m_K2_s": {"300 K": 2.6, "600 K": 7.5, "900 K": 23}, "doping_at_that_power_factor_per_cm3": {"300 K": 2e+19, "600 K": 1e+20, "900 K": 6e+20}, "seebeck_coefficient_at_that_power_factor_microvolt_per_K": {"300 K": 136, "600 K": 101, "900 K": 100}}, "gap_of_these_bands_eV": 1.28}, "ground_state": {"method": "r²SCAN+rVV10", "program": "dft", "energy_above_hull_meV_per_atom": 59, "magnetic_order": "none"}, "notes_on_the_results": {"notes": ["The bands are r²SCAN's, corrected by a fit to HSE06's own levels at 42 k-points. Near the edges the fit misses a point that is left out of it by about 1 meV, on average.", "The bands have a gap of 1.28 eV, against a gap of 0.86 eV in r²SCAN with spin–orbit coupling.", "Within 0.3 eV of their top, the valence bands have maxima at the zone-boundary point k = (1, 0, −0.5) (one valley). Here k is in the reciprocal axes of the conventional cell. Valleys with a barrier of under 15 meV between them count as one. Where two bands cross, the interpolation can make the crossing look like a valley.", "The sums count the calculated bands' states within 1.2 eV of the band edges, with BoltzTraP2's limit on the Fermi function's argument (fd._FD_XMAX) set to 60. For the second set, our script finds the mean squared velocity at each energy in bins of 0.005 meV, on up to eight randomly shifted k-meshes.", "BoltzTraP2 interpolated the bands from 234 k-points that symmetry leaves distinct, and misses further points near the edges by about 1 meV. As a check, the sums were repeated with those further points in the interpolation, with other random shifts. That changes the given tables of Seebeck coefficients and conductivities by 2% or less, with a coefficient's size taken as at least 86 μV/K and at most 500.", "The undoped values hang on the gap, and the coefficient above all on the assumption that electrons and holes have the same relaxation time. At 600 and 900 K the two sets disagree even in its sign, so the bands alone don't settle it. At 600 and 900 K they hold only for a perfect crystal, since a real one's defects can outnumber so few carriers. At 300 K so few carriers cross the gap that they aren't given.", "The highest power factor is sought among the dopings of 10¹⁷ to 10²¹ per cm³ that give the coefficient the carriers' own sign, and leave the Fermi level within 0.5 eV of the gap. At 300 and 600 K it is still rising at one of those limits. At 300, 600 and 900 K its coefficient is under 100 μV/K in size, so the carriers' own conduction of heat would leave a poor thermoelectric."]}, "run_times": {"this_property": ["r²SCAN single point, 2 runs (8 atoms): 12 s (48 k-points) and 32 s (168 k-points) on 4 vCPUs (AMD EPYC).", "r²SCAN single point with band energies, 3 runs (8 atoms, 48 k-points): from 17 s (bands at 11 k-points) to 33 s (bands at 93 k-points) on 4 vCPUs (AMD EPYC), summing to 68 s.", "r²SCAN+SOC single point with band energies, 6 runs (8 atoms, 48 k-points): from 7 s (bands at 5 k-points) to 42 s (bands at 73 k-points) on 16 vCPUs, summing to 2.6 min.", "Gaussian-process model of a hybrid's correction to the bands, 3 runs: 1 s each on 4 vCPUs (AMD EPYC), summing to 3 s.", "HSE06+SOC single point with band energies, 2 runs (8 atoms, 16 k-points, light settings): 92 s (bands at 19 k-points) and 2.7 min (bands at 15 k-points) on 16 vCPUs.", "BoltzTraP2, band interpolation and Boltzmann transport, 2 runs (8 atoms, 8 bands): 12 s (234 irreducible k-points) and 16 s (262 irreducible k-points) on 4 vCPUs (AMD EPYC).", "BoltzTraP2, band interpolation and search for valleys (8 atoms, 8 bands, 234 irreducible k-points): 3 s on 4 vCPUs (AMD EPYC).", "Together these used 2.0 vCPU-hours."]}}